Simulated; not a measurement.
{"formula": "Li4Tb3BiS8", "space_group": "R-3m", "property": "effective masses", "method": {"name": "r²SCAN without spin–orbit coupling or phonons, as the bare bands' conductivity masses, averaged over each edge's carriers at 300 K", "program": "Our DFT code and BoltzTraP2 26.3.1", "known_error": "We have no test with 4f electrons in the core, and in our tests against HSE06 with spin–orbit coupling, r²SCAN's mean masses were 8% off for the electrons of 12 semiconductors and 13% off for the holes of nine, which were mostly too light."}, "notes": ["A carrier's mass is the harmonic mean over directions.", "The distance to the next band is the least at one k-point, among the states within 0.1 eV of the edge.", "Spin–orbit coupling on its heavy atoms can change the masses markedly.", "Real 4f levels, which are left out, can lie within the gap, and then take the place of a band edge.", "The calculated cell is nearly 4 copies of a smaller one. That folds the bands, so the next band can be the same one, brought from another wavevector.", "The remaining notes are on the crystal's structure and ground state.", "Tb is calculated as trivalent, with its 4f electrons held in the core, so their moment and levels are left out. Its PAW file is pslibrary's, regenerated with an added f projector that was set by agreement with VASP.", "The gap in r²SCAN is usually too narrow, but the 4f levels that are left out, above all Pr's and Tb's, can really lie inside a wide gap, and make the real one narrower still.", "With spin–orbit coupling a gap in r²SCAN is usually too narrow, so it needn't be nearer the real one than the gap without.", "The ground state's values with spin–orbit coupling are our DFT code's without it, plus the changes that VASP finds in r²SCAN, since our DFT code can't add it with our PAW files that hold 4f electrons in the core."], "caution": "The crystal's structure or ground state is in some doubt; see the notes after the results.", "values": {"electron_mass_mₑ": 0.59, "electron_masses_by_direction_mₑ": {"in the ab plane": 0.55, "along c": 0.69}, "electron_density_of_states_mass_mₑ": 0.95, "effective_density_of_conduction_states_at_300_K_per_cm3": 2.3e+19, "distance_to_the_next_conduction_band_eV": 0.0, "hole_mass_mₑ": 0.73, "hole_masses_by_direction_mₑ": {"in the ab plane": 0.61, "along c": 1.2}, "hole_density_of_states_mass_mₑ": 2.1, "effective_density_of_valence_states_at_300_K_per_cm3": 7.6e+19, "distance_to_the_next_valence_band_eV": 0.64}, "structure": {"cell": {"a": 7.882, "c": 18.612}, "sites": [["Li", "3a", 0, 0, 0], ["Li", "9e", 0.5, 0, 0], ["Tb", "9d", 0.5, 0, 0.5], ["Bi", "3b", 0, 0, 0.5], ["S", "6c", 0, 0, 0.2497], ["S", "18h", 0.1641, 0.8359, 0.0821]], "relaxed_in": "r²SCAN", "starting_structure": "a calculated one from the Alexandria database"}, "ground_state": {"method": "r²SCAN", "program": "our DFT code", "energy_above_hull_meV_per_atom": 2, "magnetic_order_without_4f_moments": "none"}, "notes_on_the_results": {"notes": ["Two bands meet at the conduction bottom, to within 5 meV.", "The remaining notes are on the crystal's structure and ground state.", "The ground state's band edges weren't searched for again with spin–orbit coupling, so its gap with that may be too wide."]}, "run_times": {"this_property": ["Our DFT code, r²SCAN single point with band energies (16 atoms, 3×3×3 k-mesh, bands at 28 k-points): 15 s on 4 vCPUs (Intel Xeon).", "Our DFT code, r²SCAN single point with band energies, 4 runs (16 atoms, 3×3×3 k-mesh): from 11 s (bands at 258 k-points) to 25 s (bands at 320 k-points) on 16 vCPUs (Intel Xeon), summing to 77 s.", "BoltzTraP2, band interpolation and Boltzmann transport (16 atoms, 4 bands, 401 irreducible k-points): 7 s on 4 vCPUs (AMD EPYC).", "Together these used 22 vCPU-minutes."]}}